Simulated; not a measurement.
{"material": "amorphous SiO₂/largely crystalline HfO₂ with an oxide layer of 50% Tb and 50% W", "family": "dipole layers between amorphous silica and largely crystalline hafnia", "design": {"dopant": "W", "codopant": "Tb", "share": 50}, "added_cations_1e14_per_cm2": {"Tb": 3.63, "W": 3.63}, "method": "Learned potentials made this structure. NEP89 quenched the two films, and PET-MAD relaxed them, and then, with every mass set to 25 u, melted the middle of the stack at 5000 K, held it at 3200 K for 4.5 ps, cooled it to 1400 K in 9 ps and then to 100 K, and relaxed it. r²SCAN in our DFT code at 500 eV (PAW, Γ point, dipole correction) then relaxed it for up to 12 steps, towards 0.12 eV/Å. Atoms tagged 0 stayed where the potentials put them, and those tagged 2 moved as one body. The undoped stacks' and crystalline oxides' values were calculated beforehand in our DFT code, with the same PAW files. A threshold shift is the vacuum step of a blank, which is the same stack with a layer of HfO₂, less this stack's. The learned potential is poor for open 4f shells, so it melted Y in place of Tb, and only the DFT relaxation tells the two apart. There Tb is trivalent, with its 4f electrons held in the core, so their levels are left out of the gap.", "check_against_measurements": "This method missed its check: for six elements, differences between mean shifts were 0.32 V off, where 0.25 was allowed and predicting no change gives 0.44. That supports a large change's direction, and not its size. The other quantities are unchecked. No measured shift was compared for Tb. No measured shift was compared for W.", "limits": "There is no silicon channel, gate metal or fixed charge, and the layer was put at the interface by hand. The potentials have no explicit long-range electrostatics. PET-MAD's energies favour large dipoles more than r²SCAN's do, so it probably exaggerates differences between layers. The slab's free faces can set its gap. The melt's height is fixed by an assumed volume for each oxide, which the added thickness mostly repeats.", "note": "This is one small glass. Its step scatters from glass to glass by 0.6 to 1.2 V, depending on the layer, so only the mean of many is a prediction. A state's shares are as our DFT code divides it among the atoms, and another division would give other shares.", "caution": "Some of these results are doubtful; see the notes after them.", "zero_of_the_shifts": "The blank only adds HfO₂ to HfO₂, which should shift nothing, yet its vacuum step lies 0.26 ± 0.05 V from that of the stack with no layer, for an unknown cause. So the zero of these shifts is unsure by about that much, and those from the blank were mostly more negative than the measured ones. This layer's mean shift is negative from the blank and positive from the stack with no layer, so the calculation doesn't show which way it moves a threshold.", "threshold_shift_of_all_cells_V": {"mean": -0.208, "standard_error": 0.063, "cells": 125, "mean_from_the_stack_with_no_layer": 0.048}, "r2SCAN": {"vacuum_step_hafnia_less_silica_eV": -0.57, "slab_gap_eV": 2.643, "highest_filled_state_shares": {"O": 0.94, "Si": 0.0, "Hf": 0.02, "W": 0.01, "Tb": 0.02}, "lowest_empty_state_shares": {"O": 0.37, "Si": 0.0, "Hf": 0.05, "W": 0.57, "Tb": 0.01}, "threshold_shift_V": -0.795, "largest_force_left_eV_per_angstrom": 1.967, "dopants": {"Tb": {"effective_coordination_number": 5.56, "oxygen_bond_angstrom": 2.301, "share_of_its_oxygens_on_Si": 0.05, "share_of_its_oxygens_on_Hf": 0.68}, "W": {"effective_coordination_number": 4.75, "oxygen_bond_angstrom": 1.854, "share_of_its_oxygens_on_Si": 0.1, "share_of_its_oxygens_on_Hf": 0.55}}, "Si_O_Si_bridges": 46, "oxygens_on_one_Si": 4, "O_O_bonds": 0}, "structure_from_the_learned_potentials": {"cell_angstrom": [10.5, 10.5, 30.0], "elements": "O O O O O Si Si O Si Si Si Si O O O O O O Si O O O Si O Si Si O Si Si O O O O O O Si O O O O Si O O O O Si Si Si O O O Si Si Si O O O O O O O Si O O O Si O O Si Si O O Hf O O O Hf Hf O O O O Hf O O Hf O O Hf O Hf O O O Hf O O O O O Hf Hf O O O O O O O Hf O O O O O O O Hf Hf Hf Hf O O O O O Hf O O Hf Hf O O Hf Hf O O Hf Hf O Hf Hf O O O O W O O O W O O Tb Tb O O O W Tb O O O W O Tb O O O O", "tags": "00011101110100101100001110110011101000110001010010101100001001111000111112211211212111211122221112222112222221121112112221112222221211211211122111111111111111111111111111", "positions_angstrom": [[0.65, 7.372, 8.588], [7.923, 1.244, 8.817], [8.606, 9.774, 5.804], [5.807, 9.836, 15.098], [2.814, 10.085, 10.837], [7.887, 6.678, 9.95], [7.054, 9.508, 6.246], [6.257, 7.352, 13.384], [8.101, 2.817, 9.177], [5.767, 6.423, 12.087], [3.577, 5.791, 7.179], [3.111, 9.861, 12.414], [9.646, 9.429, 8.111], [1.666, 3.479, 5.252], [8.961, 7.853, 10.088], [0.365, 2.667, 7.35], [0.119, 4.416, 12.075], [2.556, 4.401, 10.993], [6.63, 6.561, 6.982], [2.725, 1.775, 6.873], [2.504, 6.864, 6.58], [7.392, 6.573, 8.426], [1.311, 1.616, 12.919], [1.036, 1.413, 11.301], [6.51, 3.369, 11.694], [6.426, 0.661, 8.554], [5.754, 0.36, 10.011], [9.91, 4.429, 10.623], [10.016, 9.482, 6.543], [9.395, 3.806, 5.479], [9.421, 2.989, 10.077], [8.58, 5.362, 10.575], [4.745, 9.978, 12.418], [0.58, 0.2, 6.36], [7.104, 10.356, 12.404], [1.262, 1.297, 7.363], [8.175, 3.65, 7.792], [7.003, 2.709, 5.553], [5.85, 4.806, 12.13], [1.939, 6.88, 10.792], [0.353, 3.848, 6.203], [1.536, 0.612, 8.792], [5.041, 6.431, 7.27], [2.773, 8.578, 17.338], [3.737, 4.37, 6.433], [2.692, 6.973, 12.234], [5.783, 1.675, 5.862], [3.136, 2.977, 5.868], [6.821, 3.297, 10.091], [4.432, 2.27, 5.135], [2.456, 0.502, 13.318], [7.929, 3.869, 6.206], [1.988, 5.487, 9.919], [1.402, 0.192, 10.326], [6.676, 9.743, 7.819], [6.801, 7.912, 6.077], [5.627, 1.62, 7.496], [6.175, 0.134, 5.42], [4.245, 6.795, 11.883], [0.434, 5.36, 6.82], [0.163, 8.031, 6.127], [10.197, 8.505, 9.312], [0.372, 9.45, 10.413], [6.607, 7.023, 10.855], [2.575, 8.423, 12.924], [0.928, 6.899, 7.033], [2.892, 5.455, 8.61], [7.207, 5.324, 6.095], [5.768, 0.499, 11.625], [1.727, 4.384, 12.407], [2.091, 3.037, 13.154], [2.139, 5.767, 13.181], [3.376, 2.383, 19.458], [1.53, 0.043, 22.852], [10.274, 8.148, 24.862], [10.392, 3.852, 20.558], [10.26, 7.687, 19.63], [3.277, 1.46, 23.336], [0.875, 9.701, 15.488], [8.346, 1.196, 19.328], [6.779, 0.09, 24.807], [6.749, 9.145, 21.079], [10.275, 6.708, 23.339], [3.616, 2.251, 17.471], [7.651, 4.452, 15.769], [10.18, 2.246, 19.252], [5.026, 7.823, 23.048], [8.438, 8.697, 19.242], [6.735, 7.484, 19.206], [5.172, 8.821, 19.034], [5.027, 9.296, 24.437], [8.538, 5.294, 22.853], [3.276, 0.09, 24.808], [8.523, 7.82, 23.051], [5.071, 10.169, 20.726], [6.742, 1.236, 21.163], [10.465, 1.522, 13.711], [6.773, 8.149, 24.865], [5.026, 2.574, 23.045], [6.778, 5.339, 24.808], [5.027, 4.045, 24.436], [1.599, 5.093, 20.685], [3.478, 4.851, 16.448], [10.279, 5.339, 24.812], [3.277, 5.341, 24.81], [3.277, 8.15, 24.863], [8.538, 0.043, 22.853], [1.529, 5.293, 22.853], [10.279, 0.088, 24.81], [3.263, 7.798, 19.272], [3.29, 9.144, 20.792], [8.527, 2.571, 23.05], [3.262, 3.89, 20.9], [10.219, 9.114, 21.09], [4.722, 6.311, 19.132], [1.526, 7.821, 23.052], [5.196, 3.696, 19.234], [4.94, 5.118, 20.744], [3.275, 6.71, 23.338], [6.774, 6.71, 23.339], [1.527, 9.295, 24.438], [1.926, 3.877, 18.753], [8.942, 6.146, 19.193], [8.104, 1.336, 15.472], [5.031, 0.047, 22.852], [10.278, 2.898, 24.86], [8.527, 9.294, 24.438], [6.775, 2.9, 24.861], [1.529, 2.571, 23.048], [1.529, 4.044, 24.437], [1.484, 10.388, 20.782], [3.279, 2.899, 24.862], [6.639, 2.479, 17.733], [8.613, 4.968, 20.763], [6.776, 1.461, 23.337], [10.297, 6.351, 21.26], [1.63, 2.644, 15.777], [8.53, 4.045, 24.437], [8.474, 10.16, 20.761], [5.512, 2.746, 15.339], [7.341, 2.872, 14.66], [10.278, 1.458, 23.336], [5.028, 5.296, 22.851], [10.086, 2.981, 17.421], [0.714, 5.204, 16.484], [8.297, 8.856, 14.517], [1.008, 9.149, 17.149], [6.8, 6.336, 20.959], [1.563, 1.409, 19.424], [5.524, 2.06, 11.983], [1.962, 3.992, 16.854], [7.724, 3.151, 12.704], [5.22, 1.114, 19.243], [9.066, 5.076, 17.243], [5.614, 4.506, 17.029], [6.895, 6.245, 17.653], [10.385, 7.777, 17.416], [8.268, 3.677, 19.155], [6.779, 9.118, 13.814], [5.254, 1.111, 16.713], [3.362, 1.13, 21.18], [1.359, 9.026, 19.256], [6.789, 3.756, 21.034], [6.796, 2.466, 19.604], [1.548, 6.514, 19.292], [10.245, 1.265, 15.799], [0.11, 0.151, 17.754], [3.286, 6.433, 21.218], [0.49, 4.992, 9.567], [10.22, 1.123, 21.17]]}, "structure_after_r2SCAN": {"cell_angstrom": [10.5, 10.5, 30.0], "elements": "O O O O O Si Si O Si Si Si Si O O O O O O Si O O O Si O Si Si O Si Si O O O O O O Si O O O O Si O O O O Si Si Si O O O Si Si Si O O O O O O O Si O O O Si O O Si Si O O Hf O O O Hf Hf O O O O Hf O O Hf O O Hf O Hf O O O Hf O O O O O Hf Hf O O O O O O O Hf O O O O O O O Hf Hf Hf Hf O O O O O Hf O O Hf Hf O O Hf Hf O O Hf Hf O Hf Hf O O O O W O O O W O O Tb Tb O O O W Tb O O O W O Tb O O O O", "tags": "00011101110100101100001110110011101000110001010010101100001001111000111112211211212111211122221112222112222221121112112221112222221211211211122111111111111111111111111111", "positions_angstrom": [[0.65, 7.372, 8.588], [7.923, 1.244, 8.817], [8.606, 9.774, 5.804], [6.631, 9.33, 14.992], [2.801, 10.104, 10.862], [7.904, 6.599, 9.942], [7.054, 9.508, 6.246], [6.8, 7.011, 13.333], [8.161, 2.805, 9.182], [5.994, 6.124, 12.196], [3.577, 5.791, 7.179], [3.146, 9.804, 12.418], [9.646, 9.429, 8.111], [1.666, 3.479, 5.252], [8.924, 7.836, 10.094], [0.365, 2.667, 7.35], [0.185, 4.282, 12.077], [2.624, 4.323, 11.014], [6.63, 6.561, 6.982], [2.725, 1.775, 6.873], [2.504, 6.864, 6.58], [7.392, 6.573, 8.426], [1.338, 1.584, 12.95], [0.941, 1.344, 11.372], [6.835, 3.118, 11.887], [6.426, 0.661, 8.554], [5.723, 0.34, 9.989], [10.0, 4.389, 10.61], [10.016, 9.482, 6.543], [9.395, 3.806, 5.479], [9.566, 2.978, 9.956], [8.682, 5.329, 10.564], [4.758, 9.972, 12.445], [0.58, 0.2, 6.36], [7.202, 10.05, 12.135], [1.262, 1.297, 7.363], [8.175, 3.65, 7.792], [7.003, 2.709, 5.553], [6.216, 4.548, 12.378], [2.283, 6.851, 10.82], [0.353, 3.848, 6.203], [1.536, 0.612, 8.792], [5.041, 6.431, 7.27], [3.956, 7.717, 17.415], [3.737, 4.37, 6.433], [2.908, 6.85, 12.328], [5.783, 1.675, 5.862], [3.136, 2.977, 5.868], [6.983, 3.222, 10.234], [4.432, 2.27, 5.135], [2.324, 0.336, 13.352], [7.929, 3.869, 6.206], [2.109, 5.469, 9.975], [1.382, 0.174, 10.334], [6.676, 9.743, 7.819], [6.801, 7.912, 6.077], [5.627, 1.62, 7.496], [6.175, 0.134, 5.42], [4.466, 6.503, 12.271], [0.434, 5.36, 6.82], [0.163, 8.031, 6.127], [10.17, 8.486, 9.308], [0.369, 9.418, 10.41], [6.57, 6.762, 10.826], [2.747, 8.327, 12.913], [0.928, 6.899, 7.033], [2.892, 5.455, 8.61], [7.207, 5.324, 6.095], [5.835, 0.365, 11.611], [1.789, 4.306, 12.425], [2.191, 2.954, 13.159], [2.151, 5.695, 13.193], [4.66, 1.487, 19.546], [2.807, -0.951, 22.977], [11.552, 7.154, 24.987], [11.744, 2.884, 20.67], [11.548, 6.745, 19.773], [4.555, 0.466, 23.46], [1.932, 8.903, 15.63], [9.557, 0.196, 19.445], [8.056, -0.904, 24.932], [7.995, 8.172, 21.164], [11.553, 5.714, 23.463], [4.921, 1.5, 17.519], [8.961, 3.663, 15.803], [11.397, 1.234, 19.345], [6.303, 6.829, 23.173], [9.726, 7.732, 19.382], [7.995, 6.575, 19.356], [6.43, 7.906, 19.127], [6.304, 8.302, 24.562], [9.815, 4.3, 22.978], [4.554, -0.904, 24.933], [9.801, 6.826, 23.176], [6.333, 9.247, 20.811], [7.98, 0.257, 21.295], [10.631, 1.574, 13.995], [8.05, 7.155, 24.99], [6.304, 1.58, 23.17], [8.055, 4.345, 24.932], [6.304, 3.051, 24.56], [2.893, 4.136, 20.786], [4.765, 3.972, 16.371], [11.557, 4.345, 24.937], [4.554, 4.347, 24.935], [4.555, 7.156, 24.988], [9.815, -0.951, 22.978], [2.806, 4.299, 22.978], [11.556, -0.906, 24.935], [4.53, 6.885, 19.322], [4.535, 8.2, 20.856], [9.804, 1.577, 23.175], [4.528, 2.934, 21.035], [11.506, 8.143, 21.235], [5.966, 5.381, 19.216], [2.803, 6.827, 23.176], [6.46, 2.78, 19.423], [6.202, 4.208, 20.874], [4.552, 5.716, 23.462], [8.052, 5.716, 23.463], [2.804, 8.301, 24.562], [3.281, 2.988, 18.829], [10.274, 5.17, 19.319], [8.988, 0.499, 15.703], [6.309, -0.947, 22.977], [11.556, 1.904, 24.984], [9.804, 8.3, 24.562], [8.052, 1.906, 24.986], [2.807, 1.577, 23.173], [2.806, 3.05, 24.562], [2.773, 9.473, 20.895], [4.556, 1.905, 24.987], [7.978, 1.763, 17.908], [9.96, 4.005, 20.899], [8.053, 0.467, 23.462], [11.592, 5.384, 21.388], [2.792, 1.715, 15.823], [9.807, 3.051, 24.562], [9.738, 9.182, 20.89], [6.815, 2.087, 15.428], [8.633, 2.163, 14.63], [11.555, 0.464, 23.46], [6.305, 4.302, 22.976], [11.236, 1.972, 17.511], [2.048, 4.211, 16.727], [9.087, 8.723, 13.758], [2.204, 8.322, 17.287], [8.069, 5.375, 21.072], [2.854, 0.491, 19.53], [5.75, 1.896, 12.098], [3.364, 3.008, 16.911], [8.144, 2.727, 12.714], [6.501, 0.222, 19.318], [10.391, 4.082, 17.37], [6.869, 3.687, 17.155], [8.215, 5.355, 17.808], [11.629, 6.918, 17.51], [9.653, 2.644, 19.403], [7.377, 8.77, 13.51], [6.763, 0.387, 16.733], [4.649, 0.174, 21.282], [2.562, 8.178, 19.324], [8.08, 2.804, 21.19], [8.063, 1.558, 19.772], [2.83, 5.628, 19.422], [11.251, 0.431, 15.944], [1.236, -0.685, 17.907], [4.572, 5.48, 21.34], [0.587, 5.067, 9.642], [11.476, 0.149, 21.261]]}, "notes_on_the_results": {"known_limit": "Where our DFT code holds a lanthanide's 4f shell in the core, it uses pslibrary's PAW files with an added f projector. That projector was set by agreement with VASP, so a repeat in VASP isn't wholly independent. "}, "run_times": ["melt and quench of 2 cells with the learned potential PET-MAD, 64 runs (170 atoms): 2,822 to 5,839 s each on 4 vCPUs (AMD EPYC, Intel Xeon).", "r²SCAN relaxation in our DFT code, 128 runs (170 atoms): 163 to 1,241 s each on 16 vCPUs (AMD EPYC, Intel Xeon).", "HSE06 single point in our DFT code, 3 runs (170 atoms): 606 to 1,069 s each on 16 vCPUs (AMD EPYC, Intel Xeon)."]}